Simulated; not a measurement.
{"formula": "VFe2Pd6", "space_group": "C2/m", "property": "electric field gradients and quadrupole couplings", "method": {"name": "r²SCAN", "program": "our DFT code", "known_error": "In our tests on 74 crystals, none a known magnet or with a U, 83 quadrupole couplings lay typically 10% from the measured ones, but small ones can be far off, and in four salts with nearly degenerate d orbitals Fe's Mössbauer splittings were mostly 1.6 to 3 times too large."}, "notes": ["The gradients are for atoms at rest. Vzz is the tensor's principal value of largest size. A coupling is the size of eQVzz/h, for the isotope's tabulated quadrupole moment Q (Stone, IAEA, INDC(NDS)-0833, 2021). A site's number counts its element's sites in the structure's order.", "The gradients are those of the magnetic state, whose order, uneven filling of the orbitals or slight distortion can give a site a gradient or an asymmetry that the structure's symmetry forbids. Where it makes a site's atoms differ, the largest is given. An NQR line leaves out the hyperfine field of that order, which would split it.", "The remaining notes are on the crystal's structure and ground state.", "r²SCAN puts the magnetic metals Cr, Fe and Co too low in energy beside many of their compounds, so one that has been made can seem unstable, most of all where that element is among its competing phases.", "r²SCAN can give a metal moments that are too large, or that the real one lacks, and can choose the wrong order."], "caution": "Some of these results are doubtful; see the notes after them.", "structure": {"cell": {"a": 8.563, "b": 3.895, "c": 8.111, "beta": 107.74}, "sites": [["V", "2a", 0, 0, 0], ["Fe", "4i", 0.3289, 0, 0.7716], ["Pd", "4i", -0.0001, 0, 0.678], ["Pd", "4i", 0.3325, 0, 0.4423], ["Pd", "4i", 0.3374, 0, 0.1027]], "relaxed_in": "r²SCAN", "starting_structure": "a calculated one from the Alexandria database"}, "values": {"sites": {"V": {"Vzz_1e21_V_per_m2": -1.2, "asymmetry": 0.18, "Vzz_axis": "at 23° to its shortest bond (to Pd)", "isotope": "51V", "quadrupole_coupling_size_MHz": 1.51, "highest_NQR_line_MHz": 0.323}, "Fe": {"Vzz_1e21_V_per_m2": -0.84, "asymmetry": 0.78}, "Pd1": {"Vzz_1e21_V_per_m2": 5.71, "asymmetry": 0.01, "isotope": "105Pd", "quadrupole_coupling_size_MHz": 91.2, "highest_NQR_line_MHz": 27.4}, "Pd2": {"Vzz_1e21_V_per_m2": 2.22, "asymmetry": 0.87, "isotope": "105Pd", "quadrupole_coupling_size_MHz": 35.4, "highest_NQR_line_MHz": 9.58}, "Pd3": {"Vzz_1e21_V_per_m2": 5.91, "asymmetry": 0.45, "isotope": "105Pd", "quadrupole_coupling_size_MHz": 94.3, "highest_NQR_line_MHz": 27.3}}}, "ground_state": {"method": "r²SCAN", "program": "our DFT code", "energy_above_hull_meV_per_atom": 41, "magnetic_order": "ferrimagnetic"}, "notes_on_the_results": {"notes": ["By Löwdin's projections, V's d orbitals hold 3.77 electrons, and dxy + dx²−y² − (dxz + dyz)/2 − dz² is +0.04, with z along the axis of Vzz. These counts move charge from anions to cations, so they compare only between sites with like neighbours, and to about 0.03 electron. A positive imbalance makes Vzz more positive, but uneven p orbitals, which aren't counted, often outweigh it.", "The gradient at Pd1, Pd2 and Pd3 is what is left of large parts that cancel. In our repeats of gradients over 0.3 × 10²¹ V/m² that passed our other checks, our DFT code's and VASP's sizes differed by over a quarter at 3 of 36 sites of Pd and 12 of 55 of Pt.", "At Fe, Pd1, Pd2 and Pd3, a coarser mesh of k-points may change the gradient by up to a quarter, or by 0.04 × 10²¹ V/m² where it is small.", "Where the asymmetry is near 1, Vzz's sign and axis say little.", "The remaining notes are on the crystal's structure and ground state.", "The crystal lies 41 meV per atom above another structure of this formula, one from Alexandria in space group Fmmm."]}, "run_times": {"this_property": ["Our DFT code, r²SCAN single point with electric field gradients, 2 runs (9 atoms, spin-polarised): 2.6 min (1,512 k-points) and 3.6 min (3,456 k-points) on 16 vCPUs.", "Our DFT code, r²SCAN single point (9 atoms, 675 k-points, spin-polarised): 62 s on 16 vCPUs (AMD EPYC).", "Together these used 1.9 vCPU-hours."]}}